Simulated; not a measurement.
{"formula": "C10H6CuN4O4", "space_group": "P2_1/c", "property": "effective masses", "method": {"name": "r²SCAN+rVV10 without spin–orbit coupling or phonons, as the bare bands' conductivity masses, averaged over each edge's carriers at 300 K", "program": "The DFT code and BoltzTraP2 26.3.1"}, "notes": ["A carrier's mass is the harmonic mean over directions.", "The distance to the next band is the least at one k-point, among the states within 0.1 eV of the edge.", "A density-of-states mass is that of one band with both spins which would hold as many carriers.", "The moments are held in their order, which a real crystal may have lost at 300 K. Another order, even of nearly the same energy, can halve or double a heavy mass.", "Values are capped at 50 mₑ. A heavier mass is only rough, and the interpolation's noise can make it far too light.", "Coordinates of k are in the reciprocal axes of the conventional cell.", "The remaining notes are on the crystal's structure and ground state.", "r²SCAN binds monovalent Cu in oxides too weakly against divalent Cu and the metal, by about 0.1 eV for each Cu atom in our test against measurement. So it makes Cu₂O unstable against CuO and Cu, though the real one is stable.", "Without a U, the gap in r²SCAN+rVV10 of a compound with moments on an open d shell can be several times too narrow.", "r²SCAN+rVV10 can choose the wrong magnetic order, or give one to a crystal that really has none."], "caution": "Some of these results are doubtful; see the notes after them.", "structure": {"cell": {"a": 5.112, "b": 13.039, "c": 7.338, "beta": 91.19}, "sites": [["Cu", "2a", 0, 0, 0], ["C", "4e", 0.0174, 0.2274, 0.0474], ["C", "4e", 0.0842, 0.6762, 0.9904], ["C", "4e", 0.3241, 0.6714, 0.0825], ["C", "4e", 0.3344, 0.6559, 0.607], ["C", "4e", 0.4525, 0.5572, 0.6798], ["O", "4e", 0.3065, 0.0221, 0.157], ["O", "4e", 0.3289, 0.0574, 0.7467], ["N", "4e", 0.1093, 0.6438, 0.5122], ["N", "4e", 0.4498, 0.7446, 0.6417], ["H", "4e", -0.0202, 0.6082, 0.9455], ["H", "4e", 0.1967, 0.2163, 0.1267], ["H", "4e", 0.4168, 0.5985, 0.1128]], "relaxed_in": "r²SCAN+rVV10", "starting_structure": "a measured one from the Crystallography Open Database"}, "values": {"electron_mass_mₑ": "over 50", "electron_masses_by_direction_mₑ": {"at 12° from the normal to the bc plane": 49, "along b": "over 50", "at 12° from c": "over 50"}, "electron_density_of_states_mass_mₑ": 16, "effective_density_of_conduction_states_at_300_K_per_cm3": 1.6e+21, "conduction_bottom_at": "Γ", "distance_to_the_next_conduction_band_of_its_spin_eV": 0.0, "distance_to_the_conduction_bottom_of_the_other_spin_eV": 0.34, "hole_mass_mₑ": 15, "hole_masses_by_direction_mₑ": {"at 21° from the normal to the bc plane": 8.8, "along b": 14, "at 13° from [10−1]": "over 50"}, "hole_density_of_states_mass_mₑ": 6.8, "effective_density_of_valence_states_at_300_K_per_cm3": 4.5e+20, "valence_top_at": "zone-boundary point k = (0.5, 0, 0)", "distance_to_the_next_valence_band_of_its_spin_eV": 0.0, "distance_to_the_valence_top_of_the_other_spin_eV": 0.67}, "ground_state": {"method": "r²SCAN+rVV10", "program": "dft", "energy_above_hull_meV_per_atom": 232, "magnetic_order": "ferromagnetic", "kind_of_order_is_decided_in_this_method": false}, "notes_on_the_results": {"notes": ["Electrons, whose edge lies at Γ: 49.2 mₑ at 12° from the normal to the bc plane, 73 along b and 400 at 12° from c, with a harmonic mean of 82. Their density-of-states mass, that of one band with both spins which would hold as many carriers as all their valleys do, is 16.1 mₑ. At the edge's own wavevector, the next band of its spin lies 0.03 eV higher. Among the states within 0.1 eV of the edge, that vertical distance falls to zero. The other spin's edge lies about 0.34 eV higher.", "Holes, whose edge lies at the zone-boundary point k = (0.5, 0, 0): 8.81 mₑ at 21° from the normal to the bc plane, 13.7 along b and 83 at 13° from [10−1], with a harmonic mean of 15.1. Their density-of-states mass, that of one band with both spins which would hold as many carriers as all their valleys do, is 6.84 mₑ. At the edge's own wavevector, the next band of its spin lies 0.08 eV lower. Among the states within 0.1 eV of the edge, that vertical distance falls to zero. The other spin's edge lies about 0.67 eV lower.", "HSE06 puts the conduction bottom in the other spin, so the electrons' masses may differ from these.", "The gap of these bands, 1.74 eV, is well under HSE06's, 3.66, but HSE06 can overstate the gaps of such compounds, so either may be the nearer.", "A check of the slopes at some points suggests that the interpolation makes the electrons about 13% too heavy.", "The remaining notes are on the crystal's structure and ground state.", "Its volume ends 6% smaller than in the measured structure from which it began. The calculation leaves out thermal and zero-point expansion.", "The magnetic order is undecided, since the lowest states are too close to rank with confidence."], "on_the_method": {"known_error": "We have no test on magnets or on crystals of molecules or on bands as narrow as its electrons' and holes', whose masses depend strongly on the functional, and whose real carriers often hop as small polarons."}}, "run_times": {"this_property": ["r²SCAN+rVV10 single point with band energies, 6 runs (50 atoms, 80 k-points, spin-polarised): from 26 s (bands at 42 k-points) to 3.0 min (bands at 320 k-points) on 16 vCPUs, summing to 6.5 min.", "BoltzTraP2, band interpolation and Boltzmann transport (50 atoms, 8 bands, 157 irreducible k-points): 4 s on 4 vCPUs (AMD EPYC).", "Together these used 1.8 vCPU-hours."]}}